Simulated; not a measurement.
{"formula": "NbMo2Cr", "space_group": "F-43m", "property": "Bader charges", "method": {"name": "r²SCAN, with Bader's analysis of the density", "program": "our DFT code", "known_error": "In our tests on over 100 crystals, our DFT code's and VASP's mean charges of an element differed by 0.01 e in the median, and by about 0.3 e at most, in perchlorates, where our DFT code's match a calculation with all the electrons."}, "notes": ["Sites are numbered by element in the order of the structure's list, and are given only where an element's atoms differ by 0.05 e or more.", "A Bader charge is not an oxidation state: in a salt it's usually smaller, and in an alloy it also counts how the atoms share the space.", "Our own script averages the atoms' charges, and gives any maximum of the density on a bond between two like atoms of a non-metal or metalloid to those atoms.", "Electrons between the atoms, as in an electride, count as an atom's unless the density has a maximum there.", "The remaining notes are on the crystal's structure and ground state.", "r²SCAN puts the magnetic metals Cr, Fe and Co too low in energy beside many of their compounds, so one that has been made can seem unstable, most of all where that element is among its competing phases.", "r²SCAN can give a metal moments that are too large, or that the real one lacks, and can choose the wrong order."], "values": {"mean_charges_e": {"Nb": 0.59, "Mo": -0.33, "Cr": 0.06}, "charges_of_unlike_sites_e": {"Mo1": -0.23, "Mo2": -0.42}, "mean_basin_volumes_Å3": {"Nb": 14.6, "Mo": 16.9, "Cr": 12.7}}, "structure": {"cell": {"a": 6.249}, "sites": [["Nb", "4a", 0, 0, 0], ["Mo", "4b", 0.5, 0.5, 0.5], ["Mo", "4c", 0.25, 0.25, 0.25], ["Cr", "4d", 0.75, 0.75, 0.75]], "relaxed_in": "r²SCAN", "starting_structure": "a calculated one from the Open Quantum Materials Database"}, "ground_state": {"method": "r²SCAN", "program": "our DFT code", "energy_above_hull_meV_per_atom": 148, "magnetic_order": "ferromagnetic"}, "run_times": {"this_property": ["Our DFT code, r²SCAN single point with Bader charges (4 atoms, 16×16×16 k-mesh, spin-polarised): 63 s on 4 vCPUs (AMD EPYC)."]}}